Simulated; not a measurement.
{"formula": "Sr2HoCu2GaO7", "space_group": "Ima2", "property": "band gap", "method": {"name": "HSE06, without phonons or spin–orbit coupling", "program": "our DFT code", "known_error": "In our tests on nine magnetic oxides of copper, HSE06's gap was always wider than the measured one, by 1.4 eV on average."}, "notes": ["Real 4f levels can lie within the gap, and absorb light below it.", "Excitations within a partly filled d shell can absorb light far below this gap.", "Coordinates of k are in the reciprocal axes of the conventional cell.", "The remaining notes are on the crystal's structure and ground state.", "Ho is calculated as trivalent, with its 4f electrons held in the core, so their moment and levels are left out. Its PAW file is pslibrary's, regenerated with an added f projector that was set by agreement with VASP.", "r²SCAN can choose the wrong magnetic order, or give one to a crystal that really has none."], "values": {"band_gap_eV": 2.8, "gap_type": "indirect", "valence_top_at": "zone-boundary point k = (0.5, 0.5, 0)", "conduction_bottom_at": "zone-boundary point k = (0, 0.5, 0.5)", "least_direct_gap_eV": 3.53, "least_direct_gap_at": "zone-boundary point k = (0, 0.5, 0.5)", "sizes_of_the_largest_moments_within_atomic_spheres_μB": {"Cu": 0.67}}, "structure": {"cell": {"a": 22.885, "b": 5.448, "c": 5.358}, "sites": [["Sr", "8c", 0.1506, 0.0148, 0], ["Ho", "4a", 0, 0, 0.0023], ["Cu", "8c", 0.0703, 0.5007, 0.003], ["Ga", "4b", 0.25, 0.5699, 0.9594], ["O", "4b", 0.25, 0.6156, 0.6082], ["O", "8c", 0.0613, 0.2442, 0.2474], ["O", "8c", 0.0635, 0.7553, 0.7585], ["O", "8c", 0.1758, 0.0405, 0.5235]], "relaxed_in": "r²SCAN", "starting_structure": "a calculated one from the Materials Project"}, "ground_state": {"method": "r²SCAN", "program": "our DFT code", "energy_above_hull_meV_per_atom": 0, "band_gap_eV": 0.48, "magnetic_order_without_4f_moments": "antiferromagnetic"}, "run_times": {"this_property": ["Our DFT code, HSE06 single point with band energies (26 atoms, 25 k-points, bands at 5 k-points, spin-polarised): 31 min on 16 vCPUs (AMD EPYC)."]}}